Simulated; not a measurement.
{"formula": "LaSbO", "space_group": "I4/mmm", "property": "plasma frequency and Fermi velocity", "method": {"name": "r²SCAN", "program": "The DFT code and BoltzTraP2 26.3.1", "known_error": "In our tests on 28 metals, its plasma frequencies missed the measured ones by 13% in the median and were mostly too high, most of all in the magnets Fe and FeSn, at 1.7 and 2.6 times the measured."}, "notes": ["The sums over the Fermi surface are at 300 K, without spin–orbit coupling. The plasma frequency is Drude's, unscreened. All electrons are taken to have one mean free path λ, which isn't calculated. Correlations that make electrons heavier are left out."], "caution": "Some of these results are doubtful; see the notes after them.", "structure": {"cell": {"a": 4.296, "c": 15.707}, "sites": [["La", "4e", 0, 0, 0.1776], ["Sb", "4c", 0, 0.5, 0], ["O", "4d", 0, 0.5, 0.25]], "relaxed_in": "r²SCAN", "starting_structure": "a calculated one from the Open Quantum Materials Database"}, "values": {"plasma_frequency_eV": 5.09, "rms_fermi_velocity_1e5_m_per_s": 11.2, "resistivity_times_mean_free_path_1e-16_ohm_m2": 24.9, "lowest_plasma_frequency_eV": 0.83, "highest_plasma_frequency_eV": 6.21, "resistivity_times_mean_free_path_along_best_axis_1e-16_ohm_m2": 17.1, "resistivity_times_mean_free_path_along_worst_axis_1e-16_ohm_m2": 285}, "ground_state": {"method": "r²SCAN", "program": "dft", "energy_above_hull_meV_per_atom": 17, "magnetic_order": "none"}, "notes_on_the_results": {"notes": ["The plasma frequency is 6.21 eV in the ab plane and 0.83 along c, with a root mean square of 5.09. On their own k-mesh, these sums have 0.19 states per eV and atom at the Fermi level.", "The resistivity times λ is 17.1 × 10⁻¹⁶ Ω m² in the ab plane and 285 along c, with a harmonic mean of 24.9.", "These figures aren't quite converged: between the two densest k-meshes that were used, the lowest, the middle and the highest plasma frequency differ by 0.01, 0.30 and 0.30 eV, and their root mean square by 5%.", "A check of the slopes at some points suggests that the interpolation makes the plasma frequency about 4% too low.", "The remaining notes are on the crystal's structure and ground state.", "Another structure of this formula, one from Alexandria in space group C2/m, lies 8 meV per atom below the crystal."]}, "run_times": {"this_property": ["r²SCAN single point with band energies, 2 runs (6 atoms, 400 k-points): 13 s (bands at 60 k-points) and 20 s (bands at 161 k-points) on 4 vCPUs (Intel Xeon).", "r²SCAN single point with band energies, 19 runs (6 atoms, 400 k-points): from 7 s (bands at 335 k-points) to 51 s (bands at 2,416 k-points) on 16 vCPUs, summing to 6.8 min.", "BoltzTraP2, band interpolation and Boltzmann transport, 5 runs (6 atoms, 3 bands): from 4 s (60 irreducible k-points) to 38 s (2,208 irreducible k-points) on 4 vCPUs (AMD EPYC), summing to 62 s.", "BoltzTraP2, band interpolation and Boltzmann transport, 2 runs (6 atoms, 3 bands): 2.5 min (5,957 irreducible k-points) and 27 min (16,909 irreducible k-points) on 32 vCPUs.", "Together these used 17 vCPU-hours."]}}